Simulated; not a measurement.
{"formula": "RbGaH2", "space_group": "Pnma", "property": "relaxed structure and formation energy", "method": {"name": "r²SCAN", "program": "dft", "known_error": "On compounds other than oxides and halides in our tests, it missed measured formation enthalpies by 0.06 eV per atom and volumes by 1.6% on average. Its competing phases and elements may have used one too. Put on one zero, their energies agreed within 0.13 meV per atom in nine of ten, but about one magnetic run in fifty ended in another state."}, "notes": ["A learned potential took the relaxation's first steps, and DFT finished it. No distortion of lower symmetry was looked for, except any that an order of spins or orbitals brings, so the crystal may be unstable against one.", "The hull is built from a list of measured and predicted phases of these elements, in the same method. Most of those were relaxed by a learned potential and then loosely by DFT, which in a few left the potential's cell as it was.", "The formation energy leaves out zero-point energy, which matters with so much hydrogen.", "A label such as H1 counts that element's sites, in the structure's order.", "The formation energy is relative to bcc Rb, α-Ga and H₂ molecules.", "Our list of phases has no other structure of this formula, so none was compared.", "The gap in r²SCAN is typically 20 to 30% too narrow, by our tests."], "values": {"formation_energy_eV_per_atom": -0.307, "energy_above_hull_meV_per_atom": 0, "cohesive_energy_eV_per_atom": 2.37, "band_gap_eV": 1.76, "gap_is_direct": false, "least_direct_gap_eV": 1.86, "density_g_per_cm3": 3.29, "volume_Å3_per_atom": 19.81, "magnetic_order": "none", "dimensions_of_bonding": 3, "is_polar": false, "nearest_neighbours_Å": {"Ga–H": 1.65, "Rb–H": 2.99}, "neighbours": {"Rb": "8 H at 2.99 to 3.12 Å", "Ga": "2 H at 1.65 and 1.66 Å (97° apart) and 2 Ga at 2.52 Å (Ga–Ga–Ga 126°)", "H1": "1 Ga at 1.65 Å and 4 Rb (2 at 3.02 and 2 at 3.06 Å)", "H2": "1 Ga at 1.66 Å and 4 Rb (3 at 2.99 and 1 at 3.12 Å)"}, "shortest_distances_of_other_pairs_Å": {"Rb–Ga": 3.43, "Rb–Rb": 4.0}, "lowest_mixture_of_other_formulas": [{"formula": "Rb8Ga5H15", "space_group": "Fd-3", "share_of_atoms": 0.609, "formation_energy_eV_per_atom": -0.278, "structure_is_from": "the Materials Project"}, {"formula": "RbGaH4", "space_group": "Pnma", "share_of_atoms": 0.261, "formation_energy_eV_per_atom": -0.262, "structure_is_from": "the Materials Project"}, {"formula": "RbGa3", "space_group": "I-4m2", "share_of_atoms": 0.13, "formation_energy_eV_per_atom": -0.226, "structure_is_from": "the Materials Project"}], "energy_above_that_mixture_meV_per_atom": -41}, "measured": ["Measured at 298 K: a = 7.454 Å, b = 4.484 Å and c = 9.547 Å (Fahlquist et al., Inorganic Chemistry, 2013; COD 4334692). That crystal had deuterium in place of hydrogen. The relaxed volume is 0.7% smaller. In the measured cell, the relaxed fractional coordinates put every atom within 0.05 Å of its measured place.", "Measured: volume 19.94 Å³/atom (298 K, diffraction)."], "structure": {"cell": {"a": 7.464, "b": 4.488, "c": 9.462}, "sites": [["Rb", "4c", 0.1235, 0.25, 0.1746], ["Ga", "4c", 0.0629, 0.25, 0.5342], ["H", "4c", 0.1003, 0.25, 0.7057], ["H", "4c", 0.2757, 0.25, 0.4821]], "relaxed_in": "r²SCAN", "before_relaxation": {"source": "a measured one, of the deuterated compound, from the Crystallography Open Database", "space_group": "Pnma", "cell": {"a": 7.454, "b": 4.484, "c": 9.547}, "sites": [["Rb", "4c", 0.1172, 0.25, 0.1734], ["Ga", "4c", 0.0635, 0.25, 0.5351], ["H", "4c", 0.1044, 0.25, 0.7056], ["H", "4c", 0.2771, 0.25, 0.4822]]}}, "notes_on_the_results": {"notes": ["The relaxed crystal is itself among the listed phases, one from the Materials Project, and the Materials Project or the COD lists a sample in its space group.", "No moments survive from a start with parallel spins.", "The band gap is indirect, from Γ to the zone-boundary point k = (0.5, 0, 0). The least direct gap lies at a point near k = (0.42, 0, 0). Here k is in the reciprocal axes of the conventional cell."]}, "run_times": {"relaxation_and_ground_state": ["r²SCAN single point, 2 runs (16 atoms): 10 s (120 k-points) and 12 s (45 k-points, spin-polarised) on 4 vCPUs (AMD EPYC).", "r²SCAN relaxation (16 atoms, 45 k-points, 6 steps): 7 s on 16 vCPUs (AMD EPYC).", "r²SCAN single point with band energies (16 atoms, 45 k-points, bands at 67 k-points): 8 s on 16 vCPUs (AMD EPYC).", "r²SCAN single point with band energies, 2 runs (16 atoms, 45 k-points): 7 s (bands at 7 k-points) and 8 s (bands at 8 k-points) on 4 vCPUs (AMD EPYC).", "Together these used 6.5 vCPU-minutes."]}}